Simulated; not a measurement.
{"formula": "Cs2U(PO4)2", "space_group": "P-3m1", "property": "refractive index and optical absorption", "method": {"name": "r²SCAN+U by independent particles, moved to HSE06's gap, without excitons, local fields, phonons or spin–orbit coupling", "program": "dft", "known_error": "We have no test on magnets, and in our tests on 54 other crystals with direct gaps over 1.2 eV, it missed the refractive index measured below the gap by 3% on average."}, "notes": ["In a magnet one shift for all transitions is crude, and those within an ion's own shell, which colour many such crystals, are missing. Its magnetic order, with its orbitals, has less symmetry than the given structure, and so adds to any difference between polarisations. Domains, or warmth, would average that part out. With uranium, spin–orbit coupling could lower the edge by anything from almost nothing to about 1.2 eV, and no value from this spectrum is corrected for that. If p, d or f levels of uranium form a band edge, spin–orbit coupling mixes them, which can brighten a weak or forbidden transition, though not one that parity forbids, and can shrink the spread between polarisations. r²SCAN+U misplaces the f levels of uranium, so the transitions from or to them are unreliable.", "Spin–orbit coupling, which is left out, splits a partly filled f shell, and may change the gap and this spectrum markedly.", "The onsets share the error of HSE06's gap. We have no test on such magnets, and in our tests on four magnetic dioxides of actinides HSE06 missed the measured gap by 0.3 eV on average.", "The remaining notes are on the crystal's structure and ground state.", "The ground state's moments on uranium are the spins alone, without the orbital moments that spin–orbit coupling brings. The real moments on uranium, and their order, may be quite different, or they may vanish.", "In our tests on UO₂, CeO₂ and CeF₃, the gap in r²SCAN+U was about 1 to 3 eV too narrow (against the measured gaps in Chen and Kaltsoyannis, J. Phys. Chem. C 126, 11426, 2022; Lukens et al., Chemical Science, 2023; and Itoh et al., Journal of Luminescence, 2009).", "r²SCAN+U can choose the wrong magnetic order, or give one to a crystal that really has none."], "caution": "Some of these results are doubtful; see the notes after them.", "values": {"refractive_index_at_long_wavelengths": 1.6, "electronic_permittivity": 2.56, "refractive_index_at_589_nm": 1.62, "refractive_index_at_589_nm_by_polarisation": {"across c": 1.62, "along c": 1.61}, "birefringence_at_long_wavelengths": 0.011, "birefringence_at_589_nm": 0.014, "abbe_number": 48, "onset_of_direct_absorption_at_1_per_μm_eV": 5.31, "onset_above_band_gap_eV": 1.98, "onset_of_direct_absorption_at_10_per_μm_eV": 5.88, "direct_absorption_at_589_nm_per_μm": 0, "efficiency_of_an_ideal_solar_cell_0.5_μm_thick_by_direct_absorption_percent": 0.6}, "structure": {"cell": {"a": 5.689, "c": 9.5}, "sites": [["Cs", "2d", "1/3", "2/3", 0.3362], ["U", "1a", 0, 0, 0], ["P", "2d", "1/3", "2/3", 0.8054], ["O", "2d", "1/3", "2/3", 0.6466], ["O", "6i", 0.186, 0.814, 0.8629]], "relaxed_in": "r²SCAN+U (U = 1 eV on uranium)", "starting_structure": "a guess, made by putting other elements into another crystal's structure, and relaxing or resizing it with learned potentials"}, "ground_state": {"method": "r²SCAN+U", "program": "dft", "energy_above_hull_meV_per_atom": 0, "magnetic_order": "ferromagnetic", "kind_of_order_is_decided_in_this_method": false}, "notes_on_the_results": {"notes": ["Every transition is moved up by 1.39 eV, which makes the least direct gap 3.35 eV, as in HSE06. The band gap in HSE06 is 3.33 eV, and without phonons nothing is absorbed between the two.", "The transition across r²SCAN+U's least direct gap, at L, is forbidden or nearly so: its Kane energy 2|p|²/m is under 0.01 eV. No transition at that point up to 3.0 eV higher has a mean Kane energy of 1 eV.", "Direct absorption that is under 1 per μm, but can still matter in a thick piece, begins at the least direct gap of 3.35 eV.", "Some polarisation reaches 1 per μm at 3.37 eV, but from 4.12 to 4.77 eV none does, and only at 5.45 eV do they all. By axis, it is first reached at 3.63 eV across c and 5.42 eV along c. In between, the strongest absorption falls back to 0.00 per μm, at 4.96 eV.", "Up to 10 eV, the mean ε₂, smoothed by 0.1 eV, has a peak of 0.85 at 6.2 eV.", "The order of its spins splits polarisations that the given structure makes alike, so the spread of the onsets is unsure, and the birefringence may owe something to that order.", "A weaker band lies below the main absorption, and the onset at 1 per μm may be either's.", "The remaining notes are on the crystal's structure and ground state.", "The magnetic order is undecided, since the lowest states are too close to rank with confidence.", "An order of the f orbitals strains the crystal by up to 0.6% and shifts atoms by up to 0.02 Å, which is averaged out in the structure that is given."]}, "run_times": {"this_property": ["HSE06 single point with band energies, with its SCF unconverged (13 atoms, 30 k-points, bands at 5 k-points, spin-polarised): 33 s on 16 vCPUs (AMD EPYC).", "HSE06 single point with band energies, 2 runs (13 atoms, 30 k-points, bands at 5 k-points, spin-polarised): 4.0 to 7.3 min each on 16 vCPUs.", "PBEsol+U single point, 2 runs (13 atoms, 16 k-points, spin-polarised): 16 to 47 s each on 4 vCPUs (Intel Xeon).", "PBEsol+U search for the lowest filling of the orbitals (13 atoms, 16 k-points, spin-polarised, light settings): 59 s on 4 vCPUs (Intel Xeon).", "r²SCAN+U single point with independent-particle optics, 2 runs (13 atoms, 160 k-points, spin-polarised): 35 s (1 k-point for the optics, 34 empty bands) and 10 min (64 empty bands, k·p interpolation between the k-points) on 16 vCPUs.", "Together these used 6.2 vCPU-hours."]}}